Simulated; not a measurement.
{"material": "amorphous Ni₅₉Zr₃₄Cu₇", "nominal_atomic_percent": {"Cu": 7.0, "Ni": 59.0, "Zr": 34.0}, "how_its_cells_were_made": "The learned potential PET-MAD-S 1.6 cooled 6 melts of about 100 atoms (starting temperature 1800 to 2000 K) at 14 to 15 K/ps, with its pressure corrected to DFT's, to 45% of their starting temperature, and then to 300 K in a few ps. VASP, in r²SCAN at one k-point, without spin, then relaxed each glass's atoms and volume at 0 K. So fast a quench leaves more disorder than a real glass has, and the composition may really crystallise or unmix.", "cell": "Number 4 of 6. One cell's values scatter about the glass's.", "atoms_in_the_cell": {"Cu": 8, "Ni": 59, "Zr": 34}, "structure": {"method": "A learned potential's quench, relaxed in r²SCAN by VASP.", "cubic_cell_side_angstrom": 11.34, "positions_angstrom": {"Cu": [[6.7, 1.68, 9.83], [8.89, 8.33, 4.35], [4.68, 0.05, 7.41], [8.07, 3.95, 1.72], [6.51, 8.17, 7.33], [4.31, 3.83, 7.32], [8.1, 10.25, 0.14], [7.59, 10.47, 3.03]], "Ni": [[0.29, 5.16, 5.5], [4.86, 1.43, 0.37], [4.36, 7.28, 3.84], [4.53, 8.28, 1.73], [5.83, 2.71, 2.71], [0.15, 8.06, 10.91], [1.45, 2.56, 2.11], [3.35, 10.35, 1.01], [10.8, 6.84, 9.04], [4.69, 5.84, 11.11], [2.96, 6.42, 1.4], [11.09, 1.44, 6.42], [0.62, 7.0, 1.83], [7.31, 9.01, 9.44], [9.45, 0.24, 2.04], [10.47, 3.69, 2.76], [2.52, 4.49, 5.94], [1.47, 3.05, 10.54], [3.34, 11.16, 4.86], [5.8, 10.5, 1.45], [4.62, 9.01, 8.6], [1.12, 9.15, 1.35], [1.42, 10.1, 10.66], [6.96, 9.56, 5.31], [10.67, 10.76, 0.18], [2.39, 7.0, 5.7], [8.05, 4.66, 3.88], [10.78, 4.1, 9.83], [0.87, 4.7, 1.28], [8.13, 6.6, 2.09], [7.28, 5.6, 11.18], [6.14, 5.72, 7.15], [7.89, 4.17, 7.0], [8.36, 3.4, 10.74], [3.9, 2.01, 5.91], [4.49, 5.53, 5.31], [6.02, 3.56, 0.32], [1.75, 9.28, 5.81], [5.89, 7.05, 9.4], [11.3, 8.83, 3.76], [9.04, 0.77, 10.26], [8.17, 1.97, 3.56], [10.33, 4.93, 7.59], [3.41, 4.41, 9.53], [3.78, 3.54, 3.8], [0.75, 11.11, 4.77], [6.65, 8.29, 3.0], [9.62, 0.23, 7.8], [8.95, 7.69, 10.88], [2.33, 1.01, 0.18], [8.77, 8.89, 6.91], [10.6, 1.49, 3.74], [6.09, 2.08, 7.43], [11.26, 10.18, 7.05], [8.13, 1.61, 6.18], [9.07, 6.01, 5.83], [3.08, 10.83, 9.29], [4.99, 9.84, 3.6], [1.23, 6.05, 7.6]], "Zr": [[9.88, 5.54, 0.39], [4.34, 8.99, 5.97], [7.35, 1.38, 1.12], [1.53, 2.41, 4.63], [1.61, 8.71, 8.44], [2.53, 8.92, 3.37], [3.38, 8.17, 10.86], [6.82, 6.77, 4.94], [10.97, 7.71, 6.23], [6.04, 0.57, 4.82], [3.82, 6.41, 7.91], [6.14, 3.58, 5.2], [0.77, 0.05, 2.25], [10.27, 6.15, 3.5], [9.73, 8.84, 1.78], [2.1, 0.33, 6.95], [10.56, 2.34, 0.56], [3.42, 3.68, 0.86], [9.89, 9.49, 9.32], [6.13, 4.27, 9.23], [5.61, 5.44, 2.3], [8.39, 6.43, 8.56], [5.43, 10.68, 10.38], [2.16, 5.47, 3.54], [6.58, 7.98, 0.44], [0.44, 0.78, 9.46], [1.25, 3.46, 7.85], [7.3, 10.99, 7.77], [3.82, 1.01, 2.67], [1.45, 5.79, 10.37], [9.12, 2.62, 8.48], [9.77, 3.4, 5.34], [9.48, 10.92, 5.02], [3.8, 1.95, 9.32]]}}, "density": {"method": "The volume that VASP's r²SCAN gave after the learned potential's quench.", "known_error": "Against 31 measured amorphous metals it was 3% high on average, and its root-mean-square error in a change was 9%.", "g_per_cm3": 8.05}, "resistivity": {"method": "Calculated by the Kubo–Greenwood formula, in r²SCAN without spin, by our plane-wave PAW DFT code, at 500 eV on a shifted 3×3×3 mesh. The formula's delta function is broadened to a half-width of 0.1 eV at 1/e of its height. The conductivity is averaged over the axes. The structure is VASP's relaxed one, with no thermal motion, so the temperature enters only by the Fermi function. Spin–orbit coupling, localisation beyond the cell, and a real sample's impurities, voids and surfaces are left out.", "known_error": "It narrowly missed our bar on 93 measured amorphous metals with under 40% of Mn, Fe and Co. It was about 10% low on average, and the root-mean-square error of the logarithm was 26% (32% among films), against 53% for one constant. By a split made afterwards, the 71 that are based on transition metals give 21% against 28%, with 83% of clearly different pairs in the right order, where our bar is 85%. All ten that measure over 300 µΩ cm came out at 0.4 to 0.7 of that. Only one of the 93 held nitrogen, and none was a boride or phosphide of an early transition metal.", "at_300_k_microohm_cm": 166.0, "at_other_broadenings_microohm_cm": {"0.05 eV": 165.0, "0.2 eV": 161.0, "0.4 eV": 162.0}, "notes_on_the_results": {"cautions": ["Among the checked alloys that were calculated at 100 to 200 µΩ cm, one constant did as well as this method (22%), so a small difference from another such alloy may not be real."]}}, "density_of_states": {"method": "Our sums over the same levels, in r²SCAN without spin, by our plane-wave PAW DFT code, each broadened by exp(−x²/s²) with s = 0.15 eV, and counting both spins.", "known_error": "It wasn't checked against measurements. A measured Sommerfeld coefficient is larger than the bare one, by the electrons' coupling to vibrations and spins.", "at_the_fermi_level_per_ev_and_atom": 0.7}, "run_times": ["r²SCAN ground state and Kubo–Greenwood sums in our DFT code (101 atoms): 288 s on 16 vCPUs (AMD EPYC)."]}